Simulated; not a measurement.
{"formula": "Cs2Pt3USe6", "space_group": "Fmmm", "property": "infrared spectrum", "method": {"name": "r²SCAN+rVV10, from the harmonic vibrations at Γ and the Born charges, with those charges from Berry phases, and with the electronic permittivity in PBEsol+U (U = 4 eV on uranium)", "program": "dft", "known_error": "In our tests of r²SCAN on 200 measured infrared and Raman lines of 41 crystals, half of the frequencies were within 1.6% and nine in ten within 7%, soft ones worst, but no intensity was compared with a measurement; none of those tests was on a magnet."}, "notes": ["By symmetry, the optical modes are 10Ag + 8B1g + 9B2g + 9B3g, seen in Raman spectra alone; 10B1u + 9B2u + 9B3u, seen in infrared spectra alone; and 5Au, seen in neither.", "Only a few kinds of bond are examined in naming a mode's motion, so it may also stretch others.", "The lines are at their harmonic, transverse frequencies. Stability away from Γ wasn't calculated. Intensities are areas, averaged over directions and for a mole of the formula as it's written. A relative one has the largest as 100, and is null where symmetry forbids the line. Brackets give the direction of the field that is absorbed. Only the main shares of the kinetic energy are given.", "The values leave out spin–orbit coupling.", "The remaining notes are on the crystal's structure and ground state.", "A partly filled 5f shell has several states in r²SCAN, and a calculation can end in one that is up to 0.1 eV per atom above the lowest, with another gap and another ranking of the magnetic orders.", "The ground state's moments on uranium are the spins alone, without the orbital moments that spin–orbit coupling brings. The real moments on uranium, and their order, may be quite different, or they may vanish.", "r²SCAN puts the filled 5f levels of uranium too high and the empty ones too low, so the real gap may be much wider than r²SCAN's.", "r²SCAN+rVV10 can choose the wrong magnetic order, or give one to a crystal that really has none."], "caution": "Some of these results are doubtful; see the notes after them.", "structure": {"cell": {"a": 10.106, "b": 15.452, "c": 17.65}, "sites": [["Cs", "8f", 0.25, 0.25, 0.25], ["Cs", "8h", 0, 0.1857, 0], ["Pt", "8g", 0.3333, 0, 0], ["Pt", "16n", 0.1669, 0, 0.1618], ["U", "8i", 0, 0, 0.3324], ["Se", "16m", 0, 0.1086, 0.1994], ["Se", "32p", 0.191, 0.1105, 0.4004]], "relaxed_in": "r²SCAN+rVV10", "starting_structure": "a measured one from the Crystallography Open Database"}, "values": {"infrared_active_lines": 28, "strongest_line_cm-1": 173, "its_intensity_km_per_mol": 169, "total_intensity_km_per_mol": 787, "highest_polar_longitudinal_frequency_cm-1": 240, "lines": [{"frequency_cm-1": 24, "symmetry": "B2u (∥ b)", "relative_intensity": 12, "raman_active": false, "kinetic_energy": "Cs 91%"}, {"frequency_cm-1": 28, "symmetry": "Ag", "relative_intensity": null, "raman_active": true, "kinetic_energy": "Cs 99%"}, {"frequency_cm-1": 35, "symmetry": "B2g", "relative_intensity": null, "raman_active": true, "kinetic_energy": "Pt 46%, Se 32%, U 19%", "motion": "bends Pt₆Se₁₂ groups"}, {"frequency_cm-1": 37, "symmetry": "B2g", "relative_intensity": null, "raman_active": true, "kinetic_energy": "Pt 53%, Se 42%", "motion": "turns Pt₆Se₁₂ groups"}, {"frequency_cm-1": 40, "symmetry": "B3g", "relative_intensity": null, "raman_active": true, "kinetic_energy": "Pt 42%, Se 34%, Cs 23%"}, {"frequency_cm-1": 41, "symmetry": "Ag", "relative_intensity": null, "raman_active": true, "kinetic_energy": "Pt 40%, Se 31%, U 29%", "motion": "bends Pt₆Se₁₂ groups"}, {"frequency_cm-1": 42, "symmetry": "B1g", "relative_intensity": null, "raman_active": true, "kinetic_energy": "Cs 43%, Pt 31%, Se 26%"}, {"frequency_cm-1": 49, "symmetry": "B3u (∥ a)", "relative_intensity": 19, "raman_active": false, "kinetic_energy": "Cs 87%"}, {"frequency_cm-1": 54, "symmetry": "B3g", "relative_intensity": null, "raman_active": true, "kinetic_energy": "Cs 65%, U 18%"}, {"frequency_cm-1": 54, "symmetry": "B1u (∥ c)", "relative_intensity": 28, "raman_active": false, "kinetic_energy": "Cs 63%"}, {"frequency_cm-1": 54, "symmetry": "B1g", "relative_intensity": null, "raman_active": true, "kinetic_energy": "Cs 84%"}, {"frequency_cm-1": 57, "symmetry": "B3g", "relative_intensity": null, "raman_active": true, "kinetic_energy": "U 40%, Cs 29%, Se 28%"}, {"frequency_cm-1": 61, "symmetry": "B1u (∥ c)", "relative_intensity": 0, "raman_active": false, "kinetic_energy": "Cs 66%, U 17%"}, {"frequency_cm-1": 61, "symmetry": "B3u (∥ a)", "relative_intensity": 0, "raman_active": false, "kinetic_energy": "Cs 43%, Pt 31%, U 16%"}, {"frequency_cm-1": 64, "symmetry": "B3u (∥ a)", "relative_intensity": 2, "raman_active": false, "kinetic_energy": "Pt 75%", "motion": "bends Pt₆Se₁₂ groups"}, {"frequency_cm-1": 66, "symmetry": "B2g", "relative_intensity": null, "raman_active": true, "kinetic_energy": "Cs 49%, U 32%"}, {"frequency_cm-1": 67, "symmetry": "B1g", "relative_intensity": null, "raman_active": true, "kinetic_energy": "Cs 45%, Pt 31%, Se 24%"}, {"frequency_cm-1": 71, "symmetry": "Ag", "relative_intensity": null, "raman_active": true, "kinetic_energy": "Pt 52%, U 37%", "motion": "bends Pt₆Se₁₂ groups"}, {"frequency_cm-1": 73, "symmetry": "Au", "relative_intensity": null, "raman_active": false, "kinetic_energy": "Pt 57%, Se 43%", "motion": "bends Pt₆Se₁₂ groups"}, {"frequency_cm-1": 73, "symmetry": "B2u (∥ b)", "relative_intensity": 4, "raman_active": false, "kinetic_energy": "Se 40%, Pt 32%, U 22%", "motion": "bends Pt₆Se₁₂ groups"}, {"frequency_cm-1": 73, "symmetry": "B2u (∥ b)", "relative_intensity": 3, "raman_active": false, "kinetic_energy": "Se 34%, U 25%, Cs 21%"}, {"frequency_cm-1": 76, "symmetry": "B2g", "relative_intensity": null, "raman_active": true, "kinetic_energy": "Pt 53%, Cs 28%", "motion": "bends Pt₆Se₁₂ groups"}, {"frequency_cm-1": 78, "symmetry": "B3u (∥ a)", "relative_intensity": 52, "raman_active": false, "kinetic_energy": "Cs 41%, Pt 24%, U 21%"}, {"frequency_cm-1": 78, "symmetry": "B3g", "relative_intensity": null, "raman_active": true, "kinetic_energy": "Cs 79%"}, {"frequency_cm-1": 84, "symmetry": "Ag", "relative_intensity": null, "raman_active": true, "kinetic_energy": "Pt 95%", "motion": "bends Pt₆Se₁₂ groups"}, {"frequency_cm-1": 84, "symmetry": "B1u (∥ c)", "relative_intensity": 32, "raman_active": false, "kinetic_energy": "Cs 38%, Pt 23%, U 22%"}, {"frequency_cm-1": 86, "symmetry": "B2u (∥ b)", "relative_intensity": 19, "raman_active": false, "kinetic_energy": "Cs 63%, Pt 24%"}, {"frequency_cm-1": 94, "symmetry": "B3u (∥ a)", "relative_intensity": 1, "raman_active": false, "kinetic_energy": "Pt 77%", "motion": "bends Pt₆Se₁₂ groups"}, {"frequency_cm-1": 96, "symmetry": "B1u (∥ c)", "relative_intensity": 0, "raman_active": false, "kinetic_energy": "Pt 76%", "motion": "bends Pt₆Se₁₂ groups"}, {"frequency_cm-1": 96, "symmetry": "B1g", "relative_intensity": null, "raman_active": true, "kinetic_energy": "Pt 48%, Se 26%, Cs 26%", "motion": "bends Pt₆Se₁₂ groups"}, {"frequency_cm-1": 97, "symmetry": "Ag", "relative_intensity": null, "raman_active": true, "kinetic_energy": "Pt 53%, Se 37%", "motion": "bends Pt₆Se₁₂ groups"}, {"frequency_cm-1": 100, "symmetry": "B1u (∥ c)", "relative_intensity": 3, "raman_active": false, "kinetic_energy": "Se 55%, Pt 37%", "motion": "bends Pt₆Se₁₂ groups"}, {"frequency_cm-1": 104, "symmetry": "B2g", "relative_intensity": null, "raman_active": true, "kinetic_energy": "Pt 40%, Se 30%, Cs 18%", "motion": "bends Pt₆Se₁₂ groups"}, {"frequency_cm-1": 137, "symmetry": "B3g", "relative_intensity": null, "raman_active": true, "kinetic_energy": "Se 97%", "motion": "bends Pt₆Se₁₂ groups"}, {"frequency_cm-1": 139, "symmetry": "B1g", "relative_intensity": null, "raman_active": true, "kinetic_energy": "Se 96%", "motion": "bends Pt₆Se₁₂ groups"}, {"frequency_cm-1": 143, "symmetry": "B2u (∥ b)", "relative_intensity": 0, "raman_active": false, "kinetic_energy": "Se 98%", "motion": "bends Pt₆Se₁₂ groups"}, {"frequency_cm-1": 146, "symmetry": "Au", "relative_intensity": null, "raman_active": false, "kinetic_energy": "Se 99%", "motion": "bends Pt₆Se₁₂ groups"}, {"frequency_cm-1": 149, "symmetry": "B2g", "relative_intensity": null, "raman_active": true, "kinetic_energy": "Se 66%, U 19%, Pt 15%", "motion": "bends Pt₆Se₁₂ groups"}, {"frequency_cm-1": 158, "symmetry": "B2u (∥ b)", "relative_intensity": 0, "raman_active": false, "kinetic_energy": "Se 60%, U 29%", "motion": "stretches U–Se"}, {"frequency_cm-1": 161, "symmetry": "Ag", "relative_intensity": null, "raman_active": true, "kinetic_energy": "Se 72%, U 15%", "motion": "bends Pt₆Se₁₂ groups"}, {"frequency_cm-1": 168, "symmetry": "Au", "relative_intensity": null, "raman_active": false, "kinetic_energy": "Se 98%", "motion": "stretches Pt–Se antisymmetrically"}, {"frequency_cm-1": 168, "symmetry": "B1u (∥ c)", "relative_intensity": 86, "raman_active": false, "kinetic_energy": "Se 78%, U 17%", "motion": "bends Pt₆Se₁₂ groups"}, {"frequency_cm-1": 173, "symmetry": "B3u (∥ a)", "relative_intensity": 100, "raman_active": false, "kinetic_energy": "Se 76%, U 18%", "motion": "bends Pt₆Se₁₂ groups"}, {"frequency_cm-1": 174, "symmetry": "Ag", "relative_intensity": null, "raman_active": true, "kinetic_energy": "Se 88%", "motion": "bends Pt₆Se₁₂ groups"}, {"frequency_cm-1": 175, "symmetry": "B3g", "relative_intensity": null, "raman_active": true, "kinetic_energy": "Se 76%, U 19%"}, {"frequency_cm-1": 175, "symmetry": "B1u (∥ c)", "relative_intensity": 14, "raman_active": false, "kinetic_energy": "Se 70%, Pt 27%", "motion": "bends Pt₆Se₁₂ groups"}, {"frequency_cm-1": 182, "symmetry": "B3g", "relative_intensity": null, "raman_active": true, "kinetic_energy": "Se 85%", "motion": "stretches Pt–Se antisymmetrically"}, {"frequency_cm-1": 182, "symmetry": "B1g", "relative_intensity": null, "raman_active": true, "kinetic_energy": "Se 97%", "motion": "stretches Pt–Se antisymmetrically"}, {"frequency_cm-1": 192, "symmetry": "B2u (∥ b)", "relative_intensity": 0, "raman_active": false, "kinetic_energy": "Se 94%", "motion": "stretches Pt–Se antisymmetrically"}, {"frequency_cm-1": 195, "symmetry": "B3u (∥ a)", "relative_intensity": 9, "raman_active": false, "kinetic_energy": "Se 93%", "motion": "stretches Pt–Se"}, {"frequency_cm-1": 198, "symmetry": "B2g", "relative_intensity": null, "raman_active": true, "kinetic_energy": "Se 87%", "motion": "stretches Pt–Se"}, {"frequency_cm-1": 200, "symmetry": "Ag", "relative_intensity": null, "raman_active": true, "kinetic_energy": "Se 86%", "motion": "stretches Pt–Se"}, {"frequency_cm-1": 201, "symmetry": "Au", "relative_intensity": null, "raman_active": false, "kinetic_energy": "Se 95%", "motion": "stretches Pt–Se antisymmetrically"}, {"frequency_cm-1": 203, "symmetry": "B3g", "relative_intensity": null, "raman_active": true, "kinetic_energy": "Se 90%", "motion": "stretches Pt–Se"}, {"frequency_cm-1": 204, "symmetry": "B1u (∥ c)", "relative_intensity": 25, "raman_active": false, "kinetic_energy": "Se 78%, Pt 18%", "motion": "stretches Pt–Se"}, {"frequency_cm-1": 207, "symmetry": "B1g", "relative_intensity": null, "raman_active": true, "kinetic_energy": "Se 61%, Pt 38%", "motion": "stretches Pt–Se antisymmetrically"}, {"frequency_cm-1": 207, "symmetry": "B3u (∥ a)", "relative_intensity": 26, "raman_active": false, "kinetic_energy": "Se 94%", "motion": "stretches Pt–Se"}, {"frequency_cm-1": 208, "symmetry": "Au", "relative_intensity": null, "raman_active": false, "kinetic_energy": "Se 64%, Pt 36%", "motion": "stretches Pt–Se"}, {"frequency_cm-1": 213, "symmetry": "B2g", "relative_intensity": null, "raman_active": true, "kinetic_energy": "Se 61%, Pt 39%", "motion": "stretches Pt–Se antisymmetrically"}, {"frequency_cm-1": 216, "symmetry": "B2u (∥ b)", "relative_intensity": 0, "raman_active": false, "kinetic_energy": "Se 64%, Pt 36%", "motion": "stretches Pt–Se"}, {"frequency_cm-1": 216, "symmetry": "B3u (∥ a)", "relative_intensity": 3, "raman_active": false, "kinetic_energy": "Se 61%, Pt 38%", "motion": "stretches Pt–Se antisymmetrically"}, {"frequency_cm-1": 220, "symmetry": "B1u (∥ c)", "relative_intensity": 0, "raman_active": false, "kinetic_energy": "Se 74%, Pt 24%", "motion": "stretches Pt–Se"}, {"frequency_cm-1": 222, "symmetry": "Ag", "relative_intensity": null, "raman_active": true, "kinetic_energy": "Se 75%, Pt 21%", "motion": "stretches Pt–Se"}, {"frequency_cm-1": 224, "symmetry": "B2g", "relative_intensity": null, "raman_active": true, "kinetic_energy": "Se 61%, Pt 38%", "motion": "stretches Pt–Se"}, {"frequency_cm-1": 224, "symmetry": "B3g", "relative_intensity": null, "raman_active": true, "kinetic_energy": "Se 66%, Pt 33%", "motion": "stretches Pt–Se"}, {"frequency_cm-1": 226, "symmetry": "B1u (∥ c)", "relative_intensity": 0, "raman_active": false, "kinetic_energy": "Se 65%, Pt 33%", "motion": "stretches Pt–Se"}, {"frequency_cm-1": 227, "symmetry": "B1g", "relative_intensity": null, "raman_active": true, "kinetic_energy": "Se 64%, Pt 36%", "motion": "stretches Pt–Se"}, {"frequency_cm-1": 228, "symmetry": "Ag", "relative_intensity": null, "raman_active": true, "kinetic_energy": "Se 96%", "motion": "stretches Pt–Se symmetrically"}, {"frequency_cm-1": 238, "symmetry": "B2u (∥ b)", "relative_intensity": 25, "raman_active": false, "kinetic_energy": "Se 64%, Pt 30%", "motion": "stretches Pt–Se"}]}, "ground_state": {"method": "r²SCAN+rVV10", "program": "dft", "energy_above_hull_meV_per_atom": 0, "magnetic_order": "ferromagnetic", "kind_of_order_is_decided_in_this_method": false}, "notes_on_the_results": {"notes": ["HSE06 gave no electronic permittivity. The response to a field didn't converge with the k-points of our usual mesh, and no finer one was run. So PBEsol stood in for HSE06, with a U of 4 eV on uranium. In our tests PBEsol+U's value was 8 to 34% above HSE06's in seven magnets, and 81% in one with a narrow gap, so it doesn't compare well with another crystal's in HSE06.", "The second strongest line, at 168 cm⁻¹, is 86% as strong as the strongest, so a small error could make them change places.", "The Born charges, as means over directions and each element's atoms, are 1.53 for Cs, −0.24 for Pt, 4.60 for U and −1.15 for Se. A line's dipole needn't follow from the mean Born charges, since their principal values run from 1.16 to 2.20 for Cs, from −0.67 to 0.19 for Pt, from 0.81 to 6.64 for U and from −1.61 to −0.78 for Se.", "The remaining notes are on the crystal's structure and ground state.", "The magnetic order is undecided, since the lowest states are too close to rank with confidence.", "The gap depends on the order: in r²SCAN+rVV10 and on the same k-points, another state, with opposed spins and no net moment, has a gap that is 0.18 eV wider.", "The ground state's band edges weren't searched for again with spin–orbit coupling, so its gap with that may be too wide."]}, "run_times": {"this_property": ["r²SCAN+rVV10 finite-difference Γ-point phonons with their ground state (24 atoms, 4×4×4 k-mesh, spin-polarised): 2.7 h on 16 vCPUs (Intel Xeon).", "r²SCAN+rVV10 single point with Berry-phase polarisation, 26 runs (24 atoms, 4×4×4 k-mesh, spin-polarised): 8.2 to 34 min each on 16 vCPUs (Intel Xeon), summing to 7.1 h.", "HSE06 single point (24 atoms, 16 k-points, spin-polarised): 32 min on 16 vCPUs (Intel Xeon).", "HSE06 DFPT permittivity and Born charges with their ground state (24 atoms, 16 k-points, spin-polarised): 8.7 h on 32 vCPUs (AMD EPYC).", "PBEsol+U single point, 4 runs (24 atoms, spin-polarised): from 38 s (2×2×2 k-mesh, light settings) to 3.1 min (16 k-points) on 4 vCPUs (Intel Xeon), summing to 6.8 min.", "PBEsol+U single point (24 atoms, 4×4×4 k-mesh, spin-polarised): 60 s on 16 vCPUs (Intel Xeon).", "PBEsol+U search for the lowest filling of the orbitals, 2 runs (24 atoms, 4 k-points, spin-polarised, light settings): 39 s to 3.9 min each on 4 vCPUs (Intel Xeon).", "PBEsol+U single point with band energies, 4 runs (24 atoms, 4×4×4 k-mesh, spin-polarised): from 74 s (bands at 15 k-points) to 2.9 min (bands at 34 k-points) on 16 vCPUs (Intel Xeon), summing to 8.6 min.", "PBEsol+U DFPT permittivity and Born charges with their ground state (24 atoms, 32 k-points, 160-point k-mesh for the field's response in a reduced basis, spin-polarised): 23 min on 32 vCPUs (Intel Xeon).", "Together these used 461 vCPU-hours."]}}